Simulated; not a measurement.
{"formula": "Ba2CoSi2O7", "space_group": "C2/c", "property": "electric field gradients and quadrupole couplings", "method": {"name": "r²SCAN+U (U = 2.3 eV on Co)", "program": "dft", "known_error": "In our tests on 74 crystals, none a known magnet or with a U, 83 quadrupole couplings lay typically 10% from the measured ones, but small ones can be far off, and in four salts with nearly degenerate d orbitals Fe's Mössbauer splittings were mostly 1.6 to 3 times too large."}, "notes": ["The gradients are for atoms at rest. Vzz is the tensor's principal value of largest size. A coupling is the size of eQVzz/h, for the isotope's tabulated quadrupole moment Q (Stone, IAEA, INDC(NDS)-0833, 2021). A site's number counts its element's sites in the structure's order.", "The gradients are those of the magnetic state, whose order, uneven filling of the orbitals or slight distortion can give a site a gradient or an asymmetry that the structure's symmetry forbids. Where it makes a site's atoms differ, the largest is given. An NQR line leaves out the hyperfine field of that order, which would split it.", "The remaining notes are on the crystal's structure and ground state.", "In our tests on oxides, the gap in r²SCAN with a U missed measured ones by 0.5 eV on average, and was about as often too wide as too narrow.", "r²SCAN+U can choose the wrong magnetic order, or give one to a crystal that really has none."], "caution": "Some of these results are doubtful; see the notes after them.", "values": {"sites": {"Ba": {"Vzz_1e21_V_per_m2": -6.3, "asymmetry": 0.63, "isotope": "137Ba", "quadrupole_coupling_size_MHz": 36.0, "highest_NQR_line_MHz": 19.1}, "Co": {"Vzz_1e21_V_per_m2": -4.44, "asymmetry": 0.62, "Vzz_axis": "at 51° to its shortest bond (to O)", "isotope": "59Co", "quadrupole_coupling_size_MHz": 45.1, "highest_NQR_line_MHz": 9.27}, "Si": {"Vzz_1e21_V_per_m2": 3.51, "asymmetry": 0.61}, "O1": {"Vzz_1e21_V_per_m2": 6.91, "asymmetry": 0.09, "isotope": "17O", "quadrupole_coupling_size_MHz": 4.28, "highest_NQR_line_MHz": 1.28}, "O2": {"Vzz_1e21_V_per_m2": 4.39, "asymmetry": 0.75, "isotope": "17O", "quadrupole_coupling_size_MHz": 2.72, "highest_NQR_line_MHz": 0.749}, "O3": {"Vzz_1e21_V_per_m2": 3.99, "asymmetry": 0.16, "isotope": "17O", "quadrupole_coupling_size_MHz": 2.47, "highest_NQR_line_MHz": 0.737}, "O4": {"Vzz_1e21_V_per_m2": 4.22, "asymmetry": 0.84, "isotope": "17O", "quadrupole_coupling_size_MHz": 2.61, "highest_NQR_line_MHz": 0.71}}}, "structure": {"cell": {"a": 8.47, "b": 10.741, "c": 8.484, "beta": 111.43}, "sites": [["Ba", "8f", 0.2264, 0.0419, 0.4736], ["Co", "4e", 0, 0.7423, 0.25], ["Si", "8f", 0.1135, 0.2823, 0.1378], ["O", "4e", 0, 0.3332, 0.25], ["O", "8f", 0.0272, 0.353, 0.9566], ["O", "8f", 0.1098, 0.1329, 0.1321], ["O", "8f", 0.2001, 0.1563, 0.7636]], "relaxed_in": "r²SCAN+U (U = 2.3 eV on Co)", "starting_structure": "a measured one from the Crystallography Open Database"}, "ground_state": {"method": "r²SCAN+U", "program": "dft", "energy_above_hull_meV_per_atom": 0, "magnetic_order": "antiferromagnetic"}, "notes_on_the_results": {"notes": ["By Löwdin's projections, Co's d orbitals hold 7.23 electrons, and dxy + dx²−y² − (dxz + dyz)/2 − dz² is −0.01, with z along the axis of Vzz. These counts move charge from anions to cations, so they compare only between sites with like neighbours, and to about 0.03 electron. A positive imbalance makes Vzz more positive, but uneven p orbitals, which aren't counted, often outweigh it.", "Where the asymmetry is near 1, Vzz's sign and axis say little.", "The remaining notes are on the crystal's structure and ground state.", "The electrons with a U may settle in several states, and this is the lowest that a search found in this cell."]}, "run_times": {"this_property": ["r²SCAN+U single point with electric field gradients (24 atoms, 120 k-points, spin-polarised): 47 s on 16 vCPUs (AMD EPYC).", "r²SCAN+U single point (24 atoms, 120 k-points, spin-polarised): 62 s on 16 vCPUs (AMD EPYC).", "Together these used 29 vCPU-minutes."]}}